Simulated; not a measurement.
{"reaction": "[Fe(C₂O₄)(H₂O)₄] ⇌ [Fe(C₂O₄)(OH)(H₂O)₃]⁻ + H⁺", "what": "Loss of a proton from Fe(II) with 1 × oxalate, at a net charge of 0", "ligand": {"name": "oxalate", "as_a_neutral_molecule": "C₂H₂O₄", "SMILES_without_its_movable_protons,_and_with_its_donors_numbered": "[O-:1]C(=[O:2])C([O-:3])=[O:4]"}, "about": "An equilibrium in water at 25 °C and infinite dilution, of the sort that decides what wet etches, cleans and polishes dissolve and keep in solution. A complex here has one central atom, and is given in its lowest form found, with whatever number of bound waters that has. Ions and ligands are crossed to fill series, so many of these species would really precipitate, polymerise or react further, or form too slowly to be seen, and none of that is considered.", "series": ["Loss of a proton from M(II) with 1 × oxalate, at a net charge of 0", "Loss of a proton from Fe(II) with 1 × L, at a net charge of 0", "Loss of a proton from Fe(II) with n × oxalate, at a net charge of +2 − 2n", "Loss of a proton from Fe(II) with 1 × oxalate, at a net charge of q"], "method": {"solvent": "There are two models of the water, both inside a continuum. The fuller one gives each solute 12 explicit outer waters, beyond any that are bound to its centre. The other has no outer waters. The continuum has no hydrogen bonds, and hydrates small or highly charged ions too weakly, so without outer waters a reaction that neutralises charge is often too favourable by many powers of ten.", "structures": "The learned potential OrbMol-v2, with a cheap continuum and corrections from DFT, searched the number of bound waters, the donors, the protons' places, the shape and the conformation. The lowest forms were then relaxed in B3LYP-D4 by PySCF, in C-PCM water with SMD's radii, with def2-SVP on H to F, def2-TZVP on heavier atoms (less the main groups' f functions), and diffuse functions on N, chalcogens and halogens. They were ranked by their free energy in ωB97M-V, the main method, less 8 kJ/mol for each bound water, which is our estimate of its gain from outer waters. The lowest was given outer waters, as were any close second and any likely form with one or two more bound waters, which may last only among outer ones. The lowest of those was then taken, by that method and the potential's vibrations, or by DFT's own where those were in doubt. It's used in every method. The model with no outer waters uses the form from which that cluster was begun, which needn't be its own lowest. Except under its clusters, a species is described below as it is with no outer waters.", "outer_waters": "The learned potential searched about 250 arrangements of the outer waters on that form, and B3LYP-D4 relaxed the whole of the likeliest cluster in which the solute keeps its protons and ligands. Its vibrations are from one-sided differences of DFT's forces, less the potential's estimate of their anharmonic error. A solute X has the chemical potential of X(H₂O)₁₂, less that of (H₂O)₁₂ at a twelfth of the liquid's concentration. One minimum so stands for the liquid's many arrangements. Bound waters may come off as it relaxes, which leaves more than 12 outer ones, and those further ones are subtracted at water's own chemical potential. The solute's conformation isn't searched again among the waters, so it may keep an inner hydrogen bond that they would really open. A free ligand, or an ion with only water's ligands, usually has the mean of two or three independent searches. Any CCSD(T) value with outer waters is ωB97M-V's, plus what CCSD(T) changes in the reaction without them, in which each proton is for this counted as H₃O⁺ less H₂O. There is none if a species has another form among the waters.", "free_energies": "All methods share the terms for nuclear motion: a rigid rotor with B3LYP-D4's unscaled harmonic vibrations, from differences of its forces, with Grimme's free-rotor entropy for modes under about 100 cm⁻¹. Small imaginary wavenumbers, which waters' nearly free turns often give, count as real. The terms include the spin's multiplicity and the symmetry number, which for a complex and its clusters is that of its donors on the nearest ideal polyhedron, halved if it's chiral and its ligand isn't. A linear complex has the whole molecule's, if that is larger. Other forms, conformers and orbital degeneracy aren't counted. Solutes are at 1 mol/L, and water is the pure liquid.", "stand_ins": "So it searched again, with a closed-shell element standing in for the centre, for the forms and outer waters of [Fe(C₂O₄)(OH)(H₂O)₃]⁻. DFT relaxed both results with the real element, and the second was taken if it was clearly lower or a new form.", "energies": "Final energies are single points by PySCF, in the def2-TZVPD basis with density fitting, in SMD's continuum of water at 25 °C, with SMD18's radii for Br and I and at least 2 Å for each metal. Elements past Kr have def2's scalar-relativistic core potentials, and there is no other relativity, no spin–orbit coupling and no counterpoise correction. The second continuum is C-PCM, with 1.2 times the van der Waals radii (1.32 Å for H, and at least 2.4 Å for metals) and no surface tensions. The values in a vacuum are on the same structures. There most ions with two or more negative charges don't bind their last electrons, which only the basis holds in. Open shells are unrestricted. Several fillings of the centre's open shell were tried where its levels lie close.", "water": "With outer waters, a water molecule's chemical potential is the step from (H₂O)₁₂ to (H₂O)₁₃, by the means of about 16 searches of each. Without them, it's that of one molecule in the continuum, at 55.34 mol/L.", "protons": "With outer waters, the proton's chemical potential is calculated, as the step from (H₂O)₁₂ to H⁺(H₂O)₁₂. Without them it isn't calculated: its hydration free energy is −1112.5 kJ/mol, which Tissandier and colleagues derived from measurements (as given by Kelly, Cramer and Truhlar, J. Phys. Chem. B 111, 408).", "properties": "Charges, spins and Wiberg's bond orders are of ωB97M-V's orbitals in SMD, in intrinsic atomic orbitals that are built on the free atoms' Hartree–Fock orbitals. The frontier levels are that calculation's too, where the lowest empty one is often a diffuse state, and the dipole is about the centre of mass.", "tests": "Of 464 species that were searched again with twice the starts, 13 came out over 14 kJ/mol lower with outer waters, which is 2.5 powers of ten in a constant, and 13 as much higher. The largest fall was 25 kJ/mol. Of 925 searches of outer waters on ions that had several, 1 ended over 25 kJ/mol above their middle one, or the lower of two. Such a stray is left out, but wouldn't be noticed in a complex with a ligand, which nearly always has only one. In 189 reactions with no outer waters, ωB97M-V/def2-QZVPPD was 2.9 kJ/mol from the main method on average (4.2% of their free energies' mean size). In 189 reactions with no outer waters, ωB97M-V by Psi4 was 0.9 kJ/mol from the main method on average (1.3% of their free energies' mean size).", "runs": "The runs below include those on rival forms, whose warnings needn't apply to the forms that are used."}, "results": [{"model": "with 12 outer waters", "equation": "[Fe(C₂O₄)(H₂O)₄] ⇌ [Fe(C₂O₄)(OH)(H₂O)₃]⁻ + H⁺", "known_error": "Against 183 pKa values of complexes and oxoacids that were measured, or follow from measured constants, ωB97M-V's values with 12 outer waters were 1.6 powers of ten off on average (26% of their mean size), with a mean error of −0.3. The other methods' average misses were: PBE0-D3(BJ) 2.2, r²SCAN-D4 2.6, CCSD(T) 2.1 (on 81). Between like-charged cases that differ only in the ion or the ligand, the 1548 changes were off by 55% of their measured mean size, and 90% of the 1221 of a power of ten or more had the right sign. Within one oxidation state, the 563 changes were off by 80% of their measured mean size, and 85% of the 362 of a power of ten or more had the right sign. The check of ωB97M-V, whose marks were 2 powers of ten, 50% and 85%, was missed. For the 50 with this case's charges, the mean error was −1.0, with a standard deviation of 2.2. Too few have this ion or this ligand to give an error for those.", "scatter": "Independent searches of one solute's outer waters scatter by about 6 kJ/mol, which here is a standard deviation of about 1.4 in the value.", "pKa": {"ωB97M-V": 7.5, "PBE0-D3(BJ)": 6.1, "r²SCAN-D4": 4.4}, "agreement": "The 3 methods agree in sign, and span 3.1, or 41% of ωB97M-V's value. They share the structures and the model of the water, whose errors aren't in that spread."}, {"model": "with no outer waters", "equation": "[Fe(C₂O₄)(H₂O)₄] ⇌ [Fe(C₂O₄)(OH)(H₂O)₃]⁻ + H⁺", "known_error": "Against 184 pKa values of complexes and oxoacids that were measured, or follow from measured constants, ωB97M-V's values with no outer waters were 3.7 powers of ten off on average (61% of their mean size), with a mean error of −1.6. The other methods' average misses were: PBE0-D3(BJ) 3.7, r²SCAN-D4 3.6, LC-ωPBE-D3(BJ) 3.8, CCSD(T) 4.3 (on 98). Between like-charged cases that differ only in the ion or the ligand, the 1583 changes were off by 91% of their measured mean size, and 87% of the 1256 of a power of ten or more had the right sign. Within one oxidation state, the 564 changes were off by 118% of their measured mean size, and 85% of the 363 of a power of ten or more had the right sign. The check of ωB97M-V, whose marks were 2 powers of ten, 50% and 85%, was missed. For the 51 with this case's charges, the mean error was −1.4, with a standard deviation of 3.9. Too few have this ion or this ligand to give an error for those.", "pKa": {"ωB97M-V": 9.2, "PBE0-D3(BJ)": 11.9, "r²SCAN-D4": 10.2, "LC-ωPBE-D3(BJ)": 11.9}, "agreement": "The 4 methods agree in sign, and span 2.7, or 29% of ωB97M-V's value. They share the structures and the model of the water, whose errors aren't in that spread.", "in_another_continuum": {"ωB97M-V in C-PCM": 10.1}}], "free_energy's_parts_kJ_per_mol": {"ωB97M-V energy in a vacuum": 1280.7, "ωB97M-V SMD solvation": -60.1, "the protons' cited hydration": -1112.5, "B3LYP-D4 nuclear motion, with spin and symmetry": -55.7, "total with no outer waters": 52.3, "ωB97M-V change to the model with outer waters": -9.4, "total with 12 outer waters": 42.9}, "species": [{"species": "[Fe(C₂O₄)(H₂O)₄]", "spin": "quintet", "spins_tried": ["quintet"], "ωB97M-V_⟨S²⟩": 6.006, "coordination_number": 6, "shape": "octahedral", "opposite_each_other": ["H₂O and H₂O", "H₂O and carboxyl O of C₂O₄", "H₂O and carboxyl O of C₂O₄"], "bonds_to_the_centre": [{"donor": "carboxyl O of C₂O₄", "B3LYP-D4_lengths_Å": [2.066, 2.137], "ωB97M-V_bond_orders": [0.22, 0.17]}, {"donor": "H₂O", "B3LYP-D4_lengths_Å": [2.164, 2.167, 2.188, 2.189], "ωB97M-V_bond_orders": [0.15, 0.15, 0.14, 0.14]}], "ωB97M-V_charges_e": {"Fe": 1.42, "C₂O₄": -1.76, "H₂O, on average": 0.08}, "ωB97M-V_spin_on_the_centre": 3.78, "most_positive_proton": {"on": "O", "ωB97M-V_charge_e": 0.434, "B3LYP-D4_bond_length_Å": 0.971}, "ωB97M-V_levels_eV": {"highest filled": -8.383, "lowest empty": 0.501}, "ωB97M-V_dipole_D": 29.46, "ωB97M-V_SMD_solvation_energy_kJ_per_mol": -378.6, "B3LYP-D4_zero_point_energy_kJ_per_mol": 320.3, "symmetry_number": 2, "searched": {"relaxations by the learned potential": 660, "constitutions ranked by DFT": 86, "forms that DFT began to relax": 11}, "other_forms": [{"form": "[Fe(C₂O₄)(H₂O)₅]", "spin": "quintet", "shape": "pentagonal bipyramidal", "donors": {"carboxyl O of C₂O₄": 2, "H₂O": 5}, "free_energy_above_it_with_no_outer_waters_kJ_per_mol": {"ωB97M-V": 26.2, "PBE0-D3(BJ)": 30.6, "r²SCAN-D4": 25.1, "LC-ωPBE-D3(BJ)": 33.4}}, {"form": "[Fe(C₂O₄)(H₂O)₃]", "spin": "quintet", "shape": "trigonal bipyramidal", "donors": {"carboxyl O of C₂O₄": 2, "H₂O": 3}, "free_energy_above_it_with_no_outer_waters_kJ_per_mol": {"ωB97M-V": 13.7, "PBE0-D3(BJ)": 8.3, "r²SCAN-D4": 13.3, "LC-ωPBE-D3(BJ)": 7.4}}], "B3LYP-D4_harmonic_wavenumbers_cm⁻¹": "44 50 53 68 86 97 107 110 113 119 132 140 154 166 208 218 261 282 286 306 323 335 341 346 356 482 492 502 506 518 525 576 770 857 894 1328 1437 1570 1578 1579 1582 1650 1660 3751 3756 3756 3757 3828 3831 3833 3833", "B3LYP-D4_atoms_Å": "Fe 0.000 0.000 0.000; O 1.003 1.239 -3.818; C 0.590 0.746 -2.757; O 0.937 1.089 -1.582; C -0.467 -0.419 -2.817; O -0.840 -0.866 -1.677; O -0.866 -0.825 -3.915; O 1.649 -1.434 0.110; O -1.095 -1.255 1.381; O 1.034 1.085 1.565; O -1.587 1.493 0.217; H 1.729 -1.971 0.915; H 2.540 -1.090 -0.061; H -1.729 -0.828 1.980; H -0.596 -1.879 1.932; H 1.999 0.977 1.586; H 0.878 2.043 1.594; H -2.088 1.508 1.048; H -1.342 2.417 0.047", "its_clusters_with_outer_waters": [{"hydrogen_bonds_given_to_the_outer_waters": 8, "hydrogen_bonds_taken_from_them": 6, "ωB97M-V_charge_on_them_e": 0.1, "B3LYP-D4_bonds_to_the_centre_Å": {"carboxyl O of C₂O₄": [2.118, 2.156], "H₂O": [2.125, 2.172, 2.185, 2.211]}, "ωB97M-V_chemical_potential_less_that_with_no_outer_waters_kJ_per_mol": -18.0}], "the_first_cluster's_B3LYP-D4_atoms_Å": "Fe 0.000 0.000 0.000; O 0.712 1.105 -3.914; C 0.411 0.525 -2.858; O 1.088 0.531 -1.784; C -0.922 -0.288 -2.765; O -1.226 -0.670 -1.592; O -1.583 -0.507 -3.796; O 1.140 -1.819 0.328; O -1.356 -0.614 1.516; O 1.514 1.056 1.169; O -1.024 1.960 0.009; H 0.815 -2.293 1.130; H 2.083 -1.597 0.490; H -1.671 0.122 2.088; H -1.027 -1.349 2.082; H 2.367 0.559 1.126; H 1.654 1.916 0.700; H -1.418 2.101 0.899; H -0.321 2.640 -0.091; O -1.842 -4.728 1.471; H -2.680 -4.230 1.280; H -2.108 -5.464 2.043; O -3.956 -1.926 -3.788; H -3.088 -1.455 -3.811; H -3.754 -2.834 -4.059; O 0.636 1.882 3.659; H 1.023 1.533 2.821; H 0.798 1.192 4.320; O -0.185 -2.871 2.481; H -0.774 -3.621 2.197; H 0.165 -3.105 3.353; O 3.802 0.616 -1.743; H 4.108 1.533 -1.675; H 2.817 0.683 -1.823; O -1.880 1.810 2.650; H -1.032 1.914 3.153; H -2.583 2.185 3.201; O 3.605 -0.594 0.667; H 3.846 -0.180 -0.203; H 4.433 -0.764 1.139; O 1.357 3.365 -0.286; H 1.545 4.249 0.061; H 1.634 3.380 -1.239; O -3.803 -1.478 -1.025; H -2.870 -1.184 -1.142; H -4.052 -1.745 -1.937; O -1.153 0.095 -6.470; H -1.245 -0.079 -5.506; H -1.909 -0.359 -6.871; O 2.033 3.395 -2.952; H 1.659 2.581 -3.363; H 2.991 3.320 -3.082; O -4.106 -3.327 0.922; H -3.984 -2.653 0.201; H -4.400 -2.820 1.694"}, {"species": "[Fe(C₂O₄)(OH)(H₂O)₃]⁻", "spin": "quintet", "spins_tried": ["quintet"], "ωB97M-V_⟨S²⟩": 6.006, "coordination_number": 6, "shape": "octahedral", "opposite_each_other": ["H₂O and H₂O", "H₂O and carboxyl O of C₂O₄", "OH and carboxyl O of C₂O₄"], "bonds_to_the_centre": [{"donor": "carboxyl O of C₂O₄", "B3LYP-D4_lengths_Å": [2.124, 2.186], "ωB97M-V_bond_orders": [0.18, 0.15]}, {"donor": "OH", "B3LYP-D4_lengths_Å": [1.956], "ωB97M-V_bond_orders": [0.35]}, {"donor": "H₂O", "B3LYP-D4_lengths_Å": [2.24, 2.275, 2.276], "ωB97M-V_bond_orders": [0.12, 0.12, 0.12]}], "ωB97M-V_charges_e": {"Fe": 1.39, "C₂O₄": -1.79, "H₂O, on average": 0.07, "OH": -0.79}, "ωB97M-V_spin_on_the_centre": 3.76, "most_positive_proton": {"on": "O", "ωB97M-V_charge_e": 0.427, "B3LYP-D4_bond_length_Å": 0.97}, "ωB97M-V_levels_eV": {"highest filled": -7.865, "lowest empty": 0.669}, "ωB97M-V_dipole_D": 14.03, "ωB97M-V_SMD_solvation_energy_kJ_per_mol": -438.7, "B3LYP-D4_zero_point_energy_kJ_per_mol": 285.7, "symmetry_number": 1, "searched": {"relaxations by the learned potential": 440, "constitutions ranked by DFT": 54, "forms that DFT began to relax": 18}, "other_forms": [{"form": "[Fe(C₂O₄)(OH)(H₂O)₂]⁻", "spin": "quintet", "shape": "trigonal bipyramidal", "donors": {"carboxyl O of C₂O₄": 2, "OH": 1, "H₂O": 2}, "free_energy_above_it_with_no_outer_waters_kJ_per_mol": {"ωB97M-V": -2.7, "PBE0-D3(BJ)": -7.4, "r²SCAN-D4": -3.4, "LC-ωPBE-D3(BJ)": -8.6}}, {"form": "[Fe(C₂O₄)(OH)(H₂O)]⁻", "spin": "quintet", "shape": "tetrahedral", "donors": {"carboxyl O of C₂O₄": 2, "H₂O": 1, "OH": 1}, "free_energy_above_it_with_no_outer_waters_kJ_per_mol": {"ωB97M-V": 11.3, "PBE0-D3(BJ)": 0.4, "r²SCAN-D4": 9.2, "LC-ωPBE-D3(BJ)": -1.8}}], "B3LYP-D4_harmonic_wavenumbers_cm⁻¹": "36 41 43 56 67 79 87 102 110 113 122 128 150 168 180 196 237 239 259 343 348 359 377 453 461 471 479 491 493 565 576 767 860 894 1339 1448 1577 1580 1584 1638 1644 3759 3760 3761 3818 3833 3834 3837", "B3LYP-D4_atoms_Å": "Fe 0.000 0.000 0.000; O 2.134 -0.454 0.138; C 2.479 -1.625 -0.208; O 3.637 -2.083 -0.202; C 1.300 -2.552 -0.681; O 0.147 -2.010 -0.670; O 1.549 -3.719 -1.028; O -2.200 -0.176 -0.381; O -0.401 -0.822 2.083; O 0.245 0.585 -2.186; O -0.017 1.833 0.682; H -0.879 -1.667 2.072; H 0.520 2.454 0.170; H -2.658 -0.856 0.139; H -0.199 1.415 -2.421; H 1.175 0.724 -2.427; H -2.429 -0.374 -1.303; H 0.427 -1.019 2.550", "forms_compared_with_outer_waters": {"about": "Each is from its own search, and as DFT left it. Their free energies are by ωB97M-V and the learned potential's vibrations, and are unsure by about 10 kJ/mol. ", "forms": [{"form": "[Fe(C₂O₄)(OH)(H₂O)₃]⁻", "spin": "quintet", "shape": "octahedral", "donors": {"carboxyl O of C₂O₄": 2, "H₂O": 3, "OH": 1}, "free_energy_kJ_per_mol": 0}, {"form": "[Fe(C₂O₄)(OH)(H₂O)₂]⁻", "spin": "quintet", "shape": "trigonal bipyramidal", "donors": {"carboxyl O of C₂O₄": 2, "OH": 1, "H₂O": 2}, "free_energy_kJ_per_mol": 12}]}, "its_clusters_with_outer_waters": [{"hydrogen_bonds_given_to_the_outer_waters": 7, "hydrogen_bonds_taken_from_them": 7, "ωB97M-V_charge_on_them_e": -0.21, "B3LYP-D4_bonds_to_the_centre_Å": {"carboxyl O of C₂O₄": [2.152, 2.175], "OH": [2.014], "H₂O": [2.17, 2.234, 2.298]}, "ωB97M-V_chemical_potential_less_that_with_no_outer_waters_kJ_per_mol": -34.5}], "the_first_cluster's_B3LYP-D4_atoms_Å": "Fe 0.000 0.000 0.000; O 2.152 -0.190 0.251; C 2.656 -1.351 0.170; O 3.841 -1.659 0.393; C 1.642 -2.468 -0.251; O 0.434 -2.079 -0.351; O 2.048 -3.623 -0.453; O -2.127 -0.432 -0.029; O -0.141 -0.434 2.187; O 0.172 0.227 -2.280; O -0.156 2.006 0.092; H -1.051 -0.211 2.472; H 0.686 2.448 -0.125; H -2.552 -0.010 0.748; H -0.393 1.010 -2.456; H 1.094 0.537 -2.473; H -2.637 -0.161 -0.833; H 0.433 0.197 2.689; O 2.458 3.140 -0.640; H 2.904 2.818 0.182; H 2.729 4.063 -0.751; O 5.579 0.177 1.516; H 6.242 0.400 0.846; H 4.977 -0.472 1.073; O 2.679 1.232 -2.619; H 2.832 1.663 -3.473; H 2.661 1.966 -1.958; O -3.298 0.305 -2.383; H -2.767 -0.354 -2.890; H -2.763 1.129 -2.410; O 1.247 1.565 3.488; H 2.017 1.735 2.899; H 0.544 2.181 3.185; O -1.552 -1.559 -3.534; H -0.815 -1.008 -3.188; H -1.602 -2.307 -2.895; O -2.694 0.729 2.417; H -2.224 1.598 2.490; H -3.424 0.752 3.053; O -1.509 -3.544 -1.566; H -0.796 -3.079 -1.060; H -2.299 -3.463 -1.011; O -0.984 2.839 2.377; H -0.659 2.575 1.442; H -1.225 3.776 2.330; O -1.545 2.435 -2.085; H -1.346 3.298 -2.474; H -1.049 2.387 -1.203; O 3.295 1.809 1.587; H 2.876 1.047 1.103; H 4.216 1.487 1.701; O 4.564 -4.757 -0.370; H 3.696 -4.291 -0.378; H 4.359 -5.658 -0.661"}], "run_times": ["a search by a learned potential (OrbMol-v2, with a cheap continuum), with single points by B3LYP-D4 in C-PCM water in PySCF (22 atoms): 312 s on 16 vCPUs (Intel Xeon).", "relaxation of the likeliest forms by B3LYP-D4 in C-PCM water, in PySCF, 4 runs (21 to 22 atoms): 590 to 1,595 s each on 16 vCPUs (AMD EPYC, Intel Xeon).", "a search by a learned potential (OrbMol-v2, with a cheap continuum), with single points and forces by B3LYP-D4 in C-PCM water in PySCF, 3 runs (21 to 25 atoms): 576 to 1,155 s each on 16 vCPUs (AMD EPYC, Intel Xeon).", "a search by a learned potential (OrbMol-v2, with a cheap continuum), with single points by B3LYP-D4 in C-PCM water in PySCF (3 atoms): 18 s on 8 vCPUs (AMD EPYC).", "relaxation of the likeliest forms by B3LYP-D4 in C-PCM water, in PySCF (3 atoms): 17 s on 4 vCPUs (AMD EPYC).", "vibrations by B3LYP-D4 in C-PCM water, in PySCF (3 atoms): 5 s on 4 vCPUs (AMD EPYC).", "def2-TZVPD single points in PySCF, in four functionals in SMD water, and in ωB97M-V also in C-PCM and a vacuum, 11 runs (3 to 22 atoms): 11 to 1,623 s each on 4 vCPUs (AMD EPYC).", "vibrations by B3LYP-D4 in C-PCM water, in PySCF, 7 runs (12 to 22 atoms): 251 to 991 s each on 16 vCPUs (AMD EPYC, Intel Xeon).", "a search of outer waters by a learned potential (OrbMol-v2, with a cheap continuum), 3 runs (51 to 55 atoms): 704 to 1,179 s each on 32 vCPUs (AMD EPYC, Intel Xeon).", "relaxation with outer waters by B3LYP-D4 in C-PCM water, in PySCF (55 atoms): 1,385 s on 32 vCPUs (AMD EPYC).", "vibrations with outer waters by B3LYP-D4 in C-PCM water, in PySCF, 8 runs (54 to 55 atoms): 1,583 to 2,721 s each on 32 vCPUs (AMD EPYC, Intel Xeon).", "def2-TZVPD single points in PySCF, in three functionals in SMD water, 3 runs (51 to 55 atoms): 907 to 1,215 s each on 32 vCPUs (AMD EPYC).", "a search by a learned potential (OrbMol-v2, with a cheap continuum and a closed-shell stand-in for the centre), with single points and forces by B3LYP-D4 in C-PCM water in PySCF (21 atoms): 685 s on 16 vCPUs (AMD EPYC).", "relaxation of the likeliest forms by B3LYP-D4 in C-PCM water, in PySCF (18 atoms): 1,140 s on 8 vCPUs (Intel Xeon).", "relaxation with outer waters by B3LYP-D4 in C-PCM water, in PySCF, 4 runs (51 to 54 atoms): 1,207 to 1,871 s each on 16 vCPUs (AMD EPYC, Intel Xeon).", "a search of outer waters by a learned potential (OrbMol-v2, with a cheap continuum), with a closed-shell stand-in for the centre, 2 runs (51 to 54 atoms): 999 to 1,287 s each on 32 vCPUs (AMD EPYC, Intel Xeon)."]}